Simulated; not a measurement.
{"formula": "SbSeI", "space_group": "Pnma", "property": "the optical frequencies, with the atoms that move in each", "method": {"name": "lattice dynamics at Γ, starting from the crystal as relaxed in LDA", "program": "our DFT code", "run_in": "LDA", "as_run": ["Our DFT code calculated the vibrations at Γ by perturbation theory in LDA, for the relaxed crystal."], "in_general": "The harmonic frequencies at the zone centre of the primitive cell are calculated in the ground state's own method and magnetic order, for a metal or an insulator. They leave out the longitudinal shift, anharmonicity and the rest of the zone, so they can't show that a crystal is stable. Against 15 or more crystals' measurements, r²SCAN's and HSE06's highest frequency was typically 2 or 3% off, more if soft. Our DFT code gives the force constants, or VASP the forces on displaced atoms, from which our own scripts take them. The scripts impose the crystal's symmetry and the acoustic sum rule, and find the modes."}, "notes": ["Our DFT code calculated the vibrations at Γ by perturbation theory in LDA, for the relaxed crystal."], "structure": {"cell": {"a": 8.487, "b": 4.066, "c": 10.239}, "sites": [["Sb", "4c", 0.125, 0.25, 0.1296], ["Se", "4c", 0.3306, 0.25, 0.4501], ["I", "4c", 0.0172, 0.25, 0.6714]], "relaxed_in": "LDA", "starting_structure": "a measured one from the Crystallography Open Database"}, "values": {"lowest_optical_vibration_at_Γ_in_cm⁻¹": 30, "highest_vibration_at_Γ_without_the_longitudinal_shift_in_cm⁻¹": 208}, "notes_on_the_results": {"notes": ["Optical vibrations at Γ in cm⁻¹, each with the element that has the largest share of its kinetic energy: 30 (58% Sb), 34 (50% I), 43 (56% I), 47 (48% Sb), 49 (64% I), 52 (79% Sb), 56 (73% Sb), 58 (51% I), 59 (69% I), 63 (69% I), 63 (82% I), 66 (76% I), 73 (53% I), 77 (85% I), 81 (81% I), 96 (48% Sb), 97 (51% I), 103 (50% Sb), 104 (58% I), 112 (39% I), 122 (38% Se), 131 (76% Se), 133 (78% Se), 142 (93% Se), 144 (91% Se), 172 (65% Se), 176 (64% Se), 182 (58% Se), 186 (49% Se), 202 (71% Se), 206 (57% Se), 206 (61% Se), 208 (70% Se). In a polar crystal these are the transverse frequencies.", "Each element's frequency in cm⁻¹, if one of its atoms moved in every primitive cell, all in step, with the other atoms held, as a root mean square over sites and directions: Sb 114, Se 150 and I 73. The root mean square of all the frequencies at Γ, with the three acoustic ones as zero, is 117 cm⁻¹."]}, "run_times": {"this_calculation": ["Our DFT code, LDA DFPT Γ-point phonons with their ground state, 2 runs (12 atoms): 1.8 min (72 k-points) and 4.8 min (280 k-points) on 16 vCPUs (AMD EPYC)."]}}